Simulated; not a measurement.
{"formula": "GeS2", "space_group": "P4_2/nmc", "property": "vacancy", "of": {"defect": "Ge vacancy", "charge": 0}, "method": {"name": "r²SCAN+rVV10 supercell, relaxed in a fixed cell", "program": "dft", "known_error": "In 25 pure metals the vacancy's energy was 0.3 eV from the measured one on average and up to 1.1 eV off, and five vacancies other than O's in compounds with a gap were 0.2 to 1.1 eV too low; no alloy or metallic compound was checked, and of magnetic compounds only two oxides, whose O vacancies were 0.3 and 0.9 eV too high."}, "notes": ["It is in a supercell of 60 atoms that repeats every 11.0 Å.", "In the compound the chemical potential of Ge is at most its element's, and wherever it is lower, the vacancy costs less by as much.", "Only the neutral defect was calculated, though in a crystal with a gap a charged one may cost less.", "The remaining notes are on the crystal's structure and ground state.", "A real form can lie above another if it is made at high pressure or temperature. DFT can also misrank two forms, as r²SCAN puts rutile above anatase, and hcp Co above bcc.", "The gap in r²SCAN+rVV10 is typically 20 to 30% too narrow, by our tests."], "caution": "Some of these results are doubtful; see the notes after them.", "structure": {"origin_choice": 2, "cell": {"a": 3.476, "c": 11.006}, "sites": [["Ge", "2a", 0.75, 0.25, 0.75], ["S", "4d", 0.25, 0.25, 0.1221]], "relaxed_in": "r²SCAN+rVV10", "starting_structure": "a calculated one from the Materials Project"}, "values": {"formation_energy_with_its_atom_put_in_its_element_eV": 2.87, "element_as": "Ge (space group Fd-3m)", "change_of_net_moment_muB": 0.0}, "ground_state": {"method": "r²SCAN+rVV10", "program": "dft", "energy_above_hull_meV_per_atom": 26, "magnetic_order": "none"}, "notes_on_the_results": {"notes": ["With no atom moved, it would take 6.18 eV in a run without spin, and perhaps far less with spin.", "Relaxing moves the nearest atoms: 4 S by 0.49 Å inwards on average. The distances that shorten by 0.4 Å or more, to under 3.6 Å, are 2 S–S from 3.74 to 2.06 Å, 4 Ge–S from 4.13 to 3.27 Å and 2 S–S from 3.74 to 3.22 Å.", "The crystal's gap in r²SCAN+rVV10 is 1.51 eV, and the vacancy leaves no level deep in it, and no free electrons or holes.", "A learned potential (PET-OMat) gave DFT its first guess. It also pushed the atoms around this vacancy to look for other minima, and the lowest that it reached in that way led DFT to a higher form. Five further starting structures for DFT had a new bond or two between the vacancy's anions, or one anion moved into the empty site. One of the first kind gave the lowest form. Also relaxed: the same site from a pushed guess, 0.21 eV higher (its largest move is S's 1.17 Å and its shortest new contact is S–S at 2.04 Å); the same site from a starting structure with an anion in the empty site, 0.71 eV higher (its largest move is S's 2.22 Å and its shortest new contact is S–S at 2.09 Å).", "The remaining notes are on the crystal's structure and ground state.", "The crystal lies 26 meV per atom above another structure of this formula, a measured one (COD 1528803) in space group I-42d, whose strongest bonds, judged by their lengths, form a three-dimensional network."]}, "run_times": {"this_property": ["The learned potential PET-OMat, relaxations of a supercell with a vacancy (59 atoms, 1 defect position): 73 s on 16 vCPUs (Intel Xeon).", "r²SCAN+rVV10 relaxation in a fixed cell, 8 runs (6 k-points): from 17 s (60 atoms, 5 steps) to 2.0 min (59 atoms, 17 steps) on 16 vCPUs, summing to 7.0 min.", "r²SCAN+rVV10 single point, 16 runs (59 atoms): from 15 s to 40 s (both of those: 6 k-points, spin-polarised) on 16 vCPUs, summing to 6.3 min.", "r²SCAN+rVV10 single point, 2 runs (6 atoms): 9 s (60 k-points) and 15 s (180 k-points) on 4 vCPUs (Intel Xeon).", "Together these used 3.9 vCPU-hours.", "Its runs, timed or not, include those on the perfect crystal, but not any shared ones behind its element's energy."]}}